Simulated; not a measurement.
{"formula": "Sr2Ir4Ge3Sb", "space_group": "P-4m2", "property": "relaxed structure and formation energy", "method": {"name": "r²SCAN", "program": "our DFT code", "known_error": "On alloys and other crystals with few anions or none in our tests, it missed measured formation enthalpies by 0.05 eV per atom and volumes by 1.5% on average. Its competing phases and elements may have used any of our builds. Put on one zero, their energies agreed within 0.13 meV per atom in nine of ten, but about one magnetic run in fifty ended in another state."}, "notes": ["A learned potential took the relaxation's first steps, and DFT finished it. No distortion of lower symmetry was looked for, except any that an order of spins or orbitals brings, so the crystal may be unstable against one.", "The values with spin–orbit coupling rest on a further run, with no atom moved. All the others leave it out. In our tests on six compounds, our DFT code and VASP differed by 0.01 eV per atom on average in the coupling's effect on the formation energy.", "The hull is built from a list of measured and predicted phases of these elements, in the same method. Most of those were relaxed by a learned potential and then loosely by DFT, which in a few left the potential's cell as it was.", "In our tests the cohesive energies of 22 transition metals missed by 0.4 eV per atom on average, and a compound carries its elements' errors in proportion.", "The states at the Fermi level are averaged over about 0.1 eV.", "A label such as Ir1 counts that element's sites, in the structure's order.", "The formation energy is relative to fcc Sr (ferromagnetic in r²SCAN, unlike the real metal; the moments lower that metal by about 8 meV per Sr atom), fcc Ir, diamond Ge and rhombohedral Sb.", "Our list of phases has no other structure of this formula, so none was compared."], "values": {"formation_energy_eV_per_atom": -0.62, "energy_above_hull_meV_per_atom": 72, "cohesive_energy_eV_per_atom": 5.25, "band_gap_eV": 0.0, "states_at_fermi_level_per_eV_per_atom": 0.45, "unenhanced_sommerfeld_coefficient_mJ_per_K2_per_mol_of_atoms": 1.06, "density_g_per_cm3": 10.89, "volume_Å3_per_atom": 19.57, "magnetic_order": "none", "formation_energy_with_spin_orbit_eV_per_atom": -0.602, "band_gap_with_spin_orbit_eV": 0.0, "states_at_fermi_level_with_spin_orbit_per_eV_per_atom": 0.43, "dimensions_of_bonding": 3, "is_polar": false, "nearest_neighbours_Å": {"Ir–Ge": 2.51, "Ir–Sb": 2.57, "Sr–Ge": 3.32}, "neighbours": {"Sr": "6 Ge (4 at 3.32 and 2 at 3.42 Å), 8 Ir at 3.33 Å and 2 Sb at 3.42 Å [1 more Ge at 3.79 Å]", "Ir1 and Ir2": "4 Ge at 2.52 Å, 4 Ir at 3.08 Å and 4 Sr at 3.33 Å", "Ir3": "3 Ge (1 at 2.51 and 2 at 2.57 Å), 2 Sb at 2.57 Å and 4 Sr at 3.33 Å", "Ge1": "4 Ir at 2.57 Å, 4 Sb at 3.08 Å and 4 Sr at 3.42 Å [distorted cuboctahedron]", "Ge2": "5 Ir (1 at 2.51 and 4 at 2.52 Å) and 4 Sr at 3.32 Å [1 more Sr at 3.79 Å]", "Sb": "4 Ir at 2.57 Å, 4 Ge at 3.08 Å and 4 Sr at 3.42 Å [distorted cuboctahedron]"}, "shortest_distances_of_other_pairs_Å": {"Ge–Ge": 4.0}, "lowest_mixture_of_other_formulas": [{"formula": "SrIr2Ge2", "space_group": "I4/mmm", "share_of_atoms": 0.75, "formation_energy_eV_per_atom": -0.721, "structure_is_from": "the Materials Project"}, {"formula": "IrSb2", "space_group": "P2_1/c", "share_of_atoms": 0.09, "formation_energy_eV_per_atom": -0.434, "structure_is_from": "the Materials Project"}, {"formula": "Sr5Sb4", "space_group": "Cmce", "share_of_atoms": 0.09, "formation_energy_eV_per_atom": -1.251, "structure_is_by_analogy": true}, {"formula": "Ir", "share_of_atoms": 0.07}], "energy_above_that_mixture_meV_per_atom": 72}, "structure": {"cell": {"a": 4.358, "c": 10.303}, "sites": [["Sr", "2g", 0, 0.5, 0.2445], ["Ir", "1a", 0, 0, 0], ["Ir", "1b", 0.5, 0.5, 0], ["Ir", "2g", 0, 0.5, 0.6331], ["Ge", "1c", 0.5, 0.5, 0.5], ["Ge", "2g", 0, 0.5, 0.8765], ["Sb", "1d", 0, 0, 0.5]], "relaxed_in": "r²SCAN", "before_relaxation": {"source": "a calculated one from the Alexandria database", "space_group": "P-4m2", "cell": {"a": 4.389, "c": 10.417}, "sites": [["Sr", "2g", 0, 0.5, 0.245], ["Ir", "1a", 0, 0, 0], ["Ir", "1b", 0.5, 0.5, 0], ["Ir", "2g", 0, 0.5, 0.6334], ["Ge", "1c", 0.5, 0.5, 0.5], ["Ge", "2g", 0, 0.5, 0.8758], ["Sb", "1d", 0, 0, 0.5]]}}, "notes_on_the_results": {"notes": ["No lower state came from starting with parallel or opposed spins."]}, "run_times": {"relaxation_and_ground_state": ["The learned potential PET-MAD, first guess at the structure, which DFT may not use (10 atoms): 14 s on 4 vCPUs (AMD EPYC).", "Our DFT code, r²SCAN single point, 8 runs (10 atoms): from 8 s (192 k-points, light settings) to 25 s (192 k-points, spin-polarised, light settings) on 4 vCPUs (AMD EPYC), summing to 2.0 min.", "Our DFT code, r²SCAN single point, 4 runs (20 atoms, spin-polarised, light settings): from 15 s (98 k-points) to 30 s (96 k-points) on 16 vCPUs (AMD EPYC), summing to 88 s.", "Our DFT code, r²SCAN relaxation (10 atoms, 196 k-points, 5 steps): 20 s on 4 vCPUs (AMD EPYC).", "Our DFT code, r²SCAN single point with band energies (10 atoms, 256 k-points, bands at 115 k-points): 14 s on 16 vCPUs (AMD EPYC).", "Our DFT code, r²SCAN single point with density of states (10 atoms, 147 k-points, 1,176-point k-mesh for the density of states): 12 s on 16 vCPUs (AMD EPYC).", "Our DFT code, r²SCAN+SOC single point with density of states (10 atoms, 147 k-points, 1,176-point k-mesh for the density of states): 39 s on 16 vCPUs (AMD EPYC).", "Together these used 51 vCPU-minutes."]}}